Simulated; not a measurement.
{"formula": "K2PdC2", "space_group": "P-3m1", "property": "phonon spectrum", "method": {"name": "harmonic phonons by finite displacements in r²SCAN", "program": "The DFT code for the forces and phonopy 4.13 for the interpolation, with our own scripts for the force constants and sums", "known_error": "In our tests of r²SCAN on insulators without moments, the highest optical frequency at Γ, without any longitudinal shift, was typically 1.3% from the measured one (91 crystals) and the entropy at 298 K 1.2% (62), with nine in ten within about 6 and 4%, but one soft polar mode was 30% too low."}, "notes": ["The force constants are from frozen waves at 8 distinct wavevectors, on a superlattice that is at least 10 Å across.", "The LO–TO splitting is from Born charges and ε∞ found by perturbation theory with r²SCAN.", "The sums over the modes are given whether or not the crystal survives to each temperature, and leave out anharmonicity and thermal expansion.", "An instability between the calculated wavevectors could be missed, as could a weak one to a uniform strain.", "The Debye temperature is that of a Debye spectrum with the same mean frequency, and can lie far from the usual one, which rests on the sound waves.", "A negative frequency is an imaginary one.", "The remaining notes are on the crystal's structure and ground state.", "In an intermetallic compound, boride, carbide or silicide of a transition metal, the gap in r²SCAN can be too wide as well as too narrow."], "caution": "Some of these results are doubtful; see the notes after them.", "structure": {"cell": {"a": 5.113, "c": 5.26}, "sites": [["K", "2d", "1/3", "2/3", 0.2826], ["Pd", "1a", 0, 0, 0], ["C", "2c", 0, 0, 0.38]], "relaxed_in": "r²SCAN", "starting_structure": "a calculated one from the Materials Project"}, "values": {"has_imaginary_modes": false, "highest_frequency_cm-1": 1869, "optical_frequencies_at_gamma_cm-1": [55, 100, 126, 126, 129, 129, 313, 313, 365, 365, 512, 1869], "frequencies_at_zone_boundary_cm-1": {"M": [32, 51, 65, 72, 98, 102, 122, 144, 156, 313, 321, 364, 364, 511, 1868], "L": [44, 67, 68, 82, 96, 129, 137, 140, 207, 210, 224, 468, 468, 574, 1843], "A": [48, 48, 76, 76, 90, 97, 136, 136, 208, 208, 227, 468, 468, 574, 1851]}, "dispersion_cm-1": {"(ζ, 0, 0)": {"ζ = 0": [0, 0, 0, 55, 100, 126, 126, 129, 157, 313, 330, 365, 365, 512, 1869], "ζ = 1/8*": [13, 18, 34, 55, 98, 118, 125, 136, 158, 313, 329, 365, 365, 511, 1869], "ζ = 1/4*": [24, 34, 56, 66, 91, 109, 123, 141, 158, 313, 326, 365, 365, 511, 1869], "ζ = 3/8*": [30, 46, 60, 77, 94, 101, 122, 144, 157, 313, 323, 364, 365, 511, 1868], "ζ = 1/2": [32, 51, 65, 72, 98, 102, 122, 144, 156, 313, 321, 364, 364, 511, 1868]}, "(ζ, ζ, 0)": {"ζ = 0": [0, 0, 0, 55, 100, 126, 126, 129, 157, 313, 330, 365, 365, 512, 1869], "ζ = 1/6": [25, 42, 59, 70, 90, 112, 119, 140, 159, 313, 325, 365, 365, 511, 1869], "ζ = 1/4*": [31, 54, 71, 73, 93, 109, 120, 137, 157, 315, 321, 364, 365, 511, 1868], "ζ = 1/3": [32, 62, 62, 88, 88, 108, 129, 129, 156, 317, 317, 364, 364, 510, 1868], "ζ = 1/2": [32, 51, 65, 72, 98, 102, 122, 144, 156, 313, 321, 364, 364, 511, 1868]}, "(0, 0, ζ)": {"ζ = 0": [0, 0, 0, 83, 100, 126, 126, 129, 129, 313, 313, 365, 365, 514, 1869], "ζ = 1/8*": [-2, -2, 57, 100, 113, 120, 120, 132, 132, 283, 283, 394, 394, 522, 1867], "ζ = 1/4*": [14, 14, 74, 100, 108, 108, 134, 134, 174, 244, 244, 432, 432, 542, 1860], "ζ = 3/8*": [33, 33, 84, 90, 90, 99, 136, 136, 214, 217, 217, 459, 459, 564, 1854], "ζ = 1/2": [48, 48, 76, 76, 90, 97, 136, 136, 208, 208, 227, 468, 468, 574, 1851]}}, "density_of_states": {"bin_width_cm-1": 100, "percent_of_modes": [30, 28, 13, 7, 9, 7, 0, 0, 0, 0, 0, 0, 0, 0, 0, 0, 0, 0, 7]}, "mean_frequency_cm-1": 312, "mean_frequency_by_element_cm-1": {"K": 107, "Pd": 127, "C": 609}, "debye_temperature_of_the_mean_frequency_K": 598, "widest_gap_cm-1": 1268, "branch_groups": [{"branches": 11, "range_cm-1": [0, 330], "kinetic_energy_percent": {"K": 54, "Pd": 26, "C": 20}}, {"branches": 2, "range_cm-1": [364, 468], "kinetic_energy_percent": {"C": 97}}, {"branches": 1, "range_cm-1": [510, 574], "kinetic_energy_percent": {"C": 91}}, {"branches": 1, "range_cm-1": [1842, 1869], "kinetic_energy_percent": {"C": 100}}], "zero_point_energy_meV_per_atom": 58.0, "vibrational_free_energy_meV_per_atom": {"50 K": 57, "100 K": 52, "200 K": 33, "298 K": 4, "600 K": -123, "1000 K": -347}, "vibrational_entropy_J_per_K_mol_atoms": {"50 K": 5.1, "100 K": 12.8, "200 K": 24.2, "298 K": 32.2, "600 K": 47.6, "1000 K": 59.6}, "isochoric_heat_capacity_J_per_K_mol_atoms": {"50 K": 8.1, "100 K": 13.9, "200 K": 18.9, "298 K": 20.9, "600 K": 23.0, "1000 K": 24.0}, "isochoric_specific_heat_at_298_K_J_per_g_K": 0.501, "mean_on_site_force_constant_N_per_m": {"K": 30, "Pd": 170, "C": 494}, "rms_displacement_along_one_axis_at_298_K_Å": null, "rms_displacement_along_one_axis_at_0_K_Å": null, "rms_displacement_by_axis_at_298_K_Å": null}, "measured": ["The measured highest zone-centre phonon that isn't an LO mode is 1850 cm⁻¹, the C–C stretch (quoted by Billetter, thesis, 2010).", "A measured frequency includes anharmonicity, which a harmonic one leaves out, and a mode that the measurement doesn't see can lie higher."], "ground_state": {"method": "r²SCAN", "program": "dft", "energy_above_hull_meV_per_atom": 0, "magnetic_order": "none"}, "notes_on_the_results": {"notes": ["No mode is imaginary at the wavevectors that were calculated. Between them the interpolation dips to 5i cm⁻¹ in a few modes, which is probably its own error.", "The optical frequencies at Γ are without the shift of the longitudinal modes, which takes none above the highest.", "The zone's boundary is listed only where a wave doubles the cell. The softest mode there has 80% of its kinetic energy on Pd and 19% on C, and moves the atoms mostly along c.", "The displacements are unsettled and may be far off, and the sums at 50 to 200 K are less sure than the rest, since they rest on the longest waves, which the interpolation makes too soft.", "The dispersion's lines are in the reciprocal axes of the conventional cell, and run from Γ up to the wave that doubles the primitive cell. A point with * is interpolated, which is least sure for the lowest branches, and can make a real mode imaginary. At ζ = 0 the longitudinal modes have their shift for that direction. Here the interpolation may well make the lowest modes too soft."]}, "run_times": {"this_property": ["r²SCAN single point, 22 runs: from 9 s (5 atoms, 6×6×6 k-mesh) to 31 s (10 atoms, 108 k-points) on 4 vCPUs (AMD EPYC), summing to 8.1 min.", "r²SCAN single point, 14 runs: from 12 s (15 atoms, 72 k-points) to 28 s (30 atoms, 36 k-points) on 16 vCPUs (AMD EPYC), summing to 5.0 min.", "r²SCAN DFPT permittivity and Born charges with their ground state (5 atoms, 135 k-points, 675-point k-mesh for the density and further k-points of its own for the field's response): 51 s on 4 vCPUs (AMD EPYC 9R14).", "phonopy, phonon spectrum and thermal properties from given force constants (5 atoms): 2 s on 4 vCPUs (Intel Xeon).", "phonopy, phonon density of states from given force constants (5 atoms): 2 s on 4 vCPUs (Intel Xeon).", "phonopy, phonon dispersion from given force constants (5 atoms): 1 s on 4 vCPUs (Intel Xeon).", "Together these used 1.9 vCPU-hours."]}}